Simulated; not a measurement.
{"formula": "SrCa2F", "space_group": "Fd-3m", "property": "optical response and colour of a metal", "method": {"name": "r²SCAN+rVV10", "program": "dft", "known_error": "In our tests on 21 metals, its reflectance near 633 nm missed the measured one by 4 percentage points in the median, but by 19 to 28 in copper, TiN and AuAl₂, and in an earlier test by 38 in VN."}, "notes": ["The spectrum is that of independent particles, without local fields or spin–orbit coupling. The free electrons' damping isn't calculated, but taken as 0.1 eV. The transitions between bands are smeared by 0.1 eV, and their lifetimes, which would smooth peaks and dips, are left out.", "A reflectance is a flat surface's at normal incidence, and the colour is that of its mirror reflection in daylight. They and ε are means over polarisations. The film is free-standing and has that mean ε, and the sunlight is AM1.5G. The sphere is far smaller than the wavelength, and a value for a range is a mean over photon energy. The dip is the lowest clear local minimum from 390 to 750 nm, and its place is only rough.", "The lowest plasmon is taken as the first energy at which ε₁ rises through zero with an ε₂ under 2, or under 5 if that zero is sharp. The strongest peak of energy loss can lie far higher."], "values": {"unscreened_plasma_energy_of_free_electrons_eV": 2.65, "lowest_plasmon_eV": 4.08, "interband_onset_eV": null, "width_of_clear_window_above_plasmon_eV": 0.16, "reflectance_percent": {"450 nm": 44, "550 nm": 58, "633 nm": 57, "650 nm": 57}, "permittivity_at_633_nm": {"ε1": -4.3, "ε2": 4.7}, "dip_in_reflectance": {"wavelength_nm": 460, "reflectance_percent": 43}, "interband_ε2": {"0.5 eV": 109, "0.75 eV": 24, "1 eV": 8.0, "1.25 eV": 4.0, "1.5 eV": 3.8, "2 eV": 4.5, "3 eV": 2.3, "5 eV": 1.7}, "plasmonic_quality_−ε1/ε2_at_633_nm": 0.91, "colour_CIELAB": {"L*": 80, "a*": -3, "b*": 11, "C*": 11}, "sunlight_absorbed_by_an_opaque_piece_percent": 33, "daylight_through_a_10_nm_film_percent": 66, "absorption_of_a_small_sphere_in_water_um2_per_um3": {"400 to 700 nm": 74, "700 to 1350 nm": 14}, "mean_interband_ε2_from_800_to_2500_nm": 19}, "structure": {"origin_choice": 2, "cell": {"a": 10.522}, "sites": [["Sr", "8a", 0.125, 0.125, 0.125], ["Ca", "16d", 0.5, 0.5, 0.5], ["F", "8b", 0.375, 0.375, 0.375]], "relaxed_in": "r²SCAN+rVV10", "starting_structure": "a calculated one from the Alexandria database"}, "ground_state": {"method": "r²SCAN+rVV10", "program": "dft", "energy_above_hull_meV_per_atom": 85, "magnetic_order": "none"}, "notes_on_the_results": {"notes": ["The mean ε₁ first rises through zero at 0.21 eV, but with an ε₂ of 162 that is too damped to count as a plasmon. The lowest zero that is sharp, or has little loss, is the plasmon at 4.08 eV.", "Up to 8 eV, the mean ε₂ of the transitions between bands has local peaks of 4.6 at 1.9 eV and 2.3 at 5.6 eV. It is already over 1 at 0.3 eV, the lowest energy that is looked at, so no onset is given. But it falls under 1 higher up. Counting only energies below 5 eV, it stays there longest from 3.67 eV, and that stretch ends at 4.23 eV. It stays under 1 from the plasmon up to 4.23 eV, which is a clear window of 0.16 eV.", "Between 0.5 and 5 eV, a small sphere of it in water absorbs with its most prominent peak at 3.11 eV, where its cross-section for each volume is 113 μm² per μm³ and ε is −2.1 + 2.0i. The sphere's plasmon needs ε₁ near −3.5 and a small ε₂."]}, "run_times": {"this_property": ["r²SCAN+rVV10 single point with independent-particle optics (8 atoms, 6×6×6 k-mesh, 145 bands, k·p interpolation between the k-points): 61 s on 4 vCPUs (Intel Xeon)."]}}